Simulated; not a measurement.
{"material": "amorphous SiO₂/largely crystalline HfO₂ with an oxide layer of 75% Ge and 25% Gd", "family": "dipole layers between amorphous silica and largely crystalline hafnia", "design": {"dopant": "Gd", "codopant": "Ge", "share": 75}, "added_cations_1e14_per_cm2": {"Gd": 1.81, "Ge": 5.44}, "method": "Learned potentials made this structure. NEP89 quenched the two films, and PET-MAD relaxed them, and then, with every mass set to 25 u, melted the middle of the stack at 5000 K, held it at 3200 K for 4.5 ps, cooled it to 1400 K in 9 ps and then to 100 K, and relaxed it. r²SCAN in VASP at 420 eV (PAW, Γ point, dipole correction) then relaxed it for up to 12 steps, towards 0.12 eV/Å. Atoms tagged 0 stayed where the potentials put them, and those tagged 2 moved as one body. A threshold shift is the vacuum step of a blank, which is the same stack with a layer of HfO₂, less this stack's. The learned potential is poor for open 4f shells, so it melted Y in place of Gd, and only the DFT relaxation tells the two apart. There Gd is trivalent, with its 4f electrons held in the core, so their levels are left out of the gap. Our DFT code has no PAW file of Eu, Gd or Yb with 4f in the core, so VASP calculated these cells. The undoped ones are our DFT code's.", "check_against_measurements": "This method missed its check: for six elements, differences between mean shifts were 0.32 V off, where 0.25 was allowed and predicting no change gives 0.44. That supports a large change's direction, and not its size. The other quantities are unchecked. Measured with Gd alone, in other stacks: about −0.35 V from a cap of unknown dose, though +0.11 V without the gate's silicon overlayer (Caraveo-Frescas et al., Applied Physics Letters, 2012). No measured shift was compared for Ge.", "limits": "There is no silicon channel, gate metal or fixed charge, and the layer was put at the interface by hand. The potentials have no explicit long-range electrostatics. PET-MAD's energies favour large dipoles more than r²SCAN's do, so it probably exaggerates differences between layers. The slab's free faces can set its gap. The melt's height is fixed by an assumed volume for each oxide, which the added thickness mostly repeats.", "note": "This is one small glass. Its step scatters from glass to glass by 0.6 to 1.2 V, depending on the layer, so only the mean of many is a prediction. A state's shares are of its weight inside VASP's PAW spheres, and another division would give other shares.", "zero_of_the_shifts": "The blank only adds HfO₂ to HfO₂, which should shift nothing, yet its vacuum step lies 0.26 ± 0.05 V from that of the stack with no layer, for an unknown cause. So the zero of these shifts is unsure by about that much, and those from the blank were mostly more negative than the measured ones. This layer's mean shift is negative from the blank and positive from the stack with no layer, so the calculation doesn't show which way it moves a threshold.", "threshold_shift_of_all_cells_V": {"mean": -0.176, "standard_error": 0.08, "cells": 125, "mean_from_the_stack_with_no_layer": 0.092}, "r2SCAN": {"vacuum_step_hafnia_less_silica_eV": -2.62, "slab_gap_eV": 3.528, "highest_filled_state_shares": {"O": 0.94, "Si": 0.0, "Hf": 0.0, "Ge": 0.01, "Gd": 0.04}, "lowest_empty_state_shares": {"O": 0.14, "Si": 0.0, "Hf": 0.85, "Ge": 0.01, "Gd": 0.0}, "threshold_shift_V": 1.281, "largest_force_left_eV_per_angstrom": 0.151, "dopants": {"Gd": {"effective_coordination_number": 4.65, "oxygen_bond_angstrom": 2.237, "share_of_its_oxygens_on_Si": 0.4, "share_of_its_oxygens_on_Hf": 0.4}, "Ge": {"effective_coordination_number": 4.05, "oxygen_bond_angstrom": 1.767, "share_of_its_oxygens_on_Si": 0.35, "share_of_its_oxygens_on_Hf": 0.43}}, "Si_O_Si_bridges": 42, "oxygens_on_one_Si": 12, "O_O_bonds": 0}, "structure_from_the_learned_potentials": {"cell_angstrom": [10.5, 10.5, 29.0], "elements": "O Si O O O O Si O O O Si O O O Si O O Si O Si O Si O O O Si O Si Si O Si Si O O O O Si O O O O O Si O O O O O Si Si Si Si O O O O O O O O Si O O Si Si Si O O Si O Si O Hf O O O Hf Hf Hf O O O Hf Hf O O O Hf Hf O O Hf O O O O Hf O O Hf Hf Hf O O O O O O Hf O Hf O O O O O Hf O Hf Hf O Hf O Hf O O O O O O Hf O Hf O O O O O Hf Hf O O O O O Ge Gd Ge O O O O Ge Ge O O O Gd O O Ge O O O Ge O O", "tags": "10101111011001011011101010001011110111000010000100101010010000010110110022222221112212211212111112211222112221112121212121212121221122121211121111111111111111111111111", "positions_angstrom": [[10.038, 2.677, 13.452], [9.276, 6.598, 8.726], [1.619, 10.228, 10.449], [2.996, 5.014, 5.009], [8.712, 2.312, 10.97], [8.992, 7.733, 12.011], [1.814, 6.076, 11.821], [1.572, 1.39, 14.837], [1.563, 6.036, 6.74], [8.515, 6.168, 10.069], [0.047, 1.958, 14.839], [9.256, 2.443, 7.294], [2.486, 1.594, 8.734], [8.095, 9.894, 13.39], [8.118, 1.306, 7.183], [8.371, 10.182, 10.753], [3.424, 5.715, 11.658], [5.619, 5.34, 8.28], [3.813, 1.024, 10.952], [2.904, 0.412, 9.772], [9.22, 4.748, 12.064], [3.418, 9.474, 7.263], [4.814, 3.397, 11.682], [8.483, 7.932, 8.208], [0.763, 9.424, 16.846], [4.455, 5.193, 5.712], [5.246, 6.572, 5.35], [1.819, 4.564, 6.076], [8.22, 10.41, 14.915], [4.248, 5.209, 7.37], [4.976, 1.783, 11.752], [1.338, 3.946, 9.987], [1.237, 5.406, 13.138], [1.074, 5.466, 10.493], [0.328, 7.123, 8.673], [7.074, 6.086, 12.414], [8.937, 9.381, 12.097], [2.958, 3.842, 9.9], [0.644, 3.569, 8.581], [4.739, 2.2, 7.426], [10.146, 8.079, 6.298], [4.772, 8.794, 6.687], [8.511, 6.18, 11.676], [6.522, 4.073, 7.761], [7.016, 1.912, 6.149], [3.622, 9.763, 8.866], [6.17, 6.789, 7.808], [6.345, 1.323, 11.058], [5.922, 2.996, 6.67], [5.887, 7.631, 6.435], [7.742, 1.151, 10.286], [8.675, 8.676, 6.782], [3.273, 4.167, 15.339], [8.685, 10.321, 6.831], [0.673, 3.027, 11.147], [0.257, 4.085, 5.973], [2.465, 3.141, 6.598], [1.7, 7.674, 11.772], [2.119, 8.528, 7.116], [7.323, 1.287, 8.597], [10.026, 3.853, 7.427], [3.101, 0.407, 6.53], [5.366, 3.873, 5.41], [6.387, 6.903, 13.629], [0.922, 7.451, 7.179], [9.748, 3.198, 11.915], [9.551, 0.761, 15.174], [9.201, 5.213, 7.827], [4.122, 4.554, 10.785], [5.264, 5.217, 9.834], [3.167, 1.871, 7.278], [7.318, 8.254, 5.944], [9.638, 2.436, 22.461], [8.283, 9.44, 23.922], [3.032, 5.936, 23.932], [8.282, 5.936, 23.923], [9.65, 5.935, 22.455], [6.981, 4.184, 23.561], [9.65, 9.437, 22.453], [9.451, 5.97, 20.29], [9.372, 9.467, 20.382], [6.554, 1.012, 18.718], [1.736, 7.686, 23.562], [6.987, 7.687, 23.553], [1.628, 5.98, 20.114], [8.224, 0.7, 21.971], [5.833, 2.438, 23.99], [0.182, 2.662, 18.247], [8.182, 7.656, 19.815], [2.974, 4.178, 21.98], [9.433, 4.358, 18.323], [1.728, 0.688, 23.569], [6.923, 6.002, 20.087], [4.024, 9.504, 20.326], [6.944, 9.279, 19.759], [2.064, 7.317, 18.098], [5.378, 9.538, 18.519], [0.58, 2.436, 23.991], [5.503, 4.184, 22.177], [5.102, 2.404, 18.331], [2.683, 4.223, 19.852], [4.398, 5.936, 22.459], [0.254, 4.184, 22.178], [5.842, 5.941, 23.981], [1.714, 1.33, 17.853], [9.061, 2.445, 20.161], [2.987, 7.688, 21.977], [5.502, 0.69, 22.177], [4.386, 2.438, 22.468], [1.437, 4.274, 18.176], [2.639, 0.77, 19.84], [4.131, 5.851, 20.322], [5.844, 9.435, 23.983], [5.814, 8.97, 16.655], [5.513, 7.688, 22.165], [4.075, 4.175, 18.367], [6.981, 0.689, 23.56], [4.652, 7.652, 18.695], [4.398, 9.438, 22.461], [2.708, 0.678, 16.271], [3.024, 2.439, 23.95], [2.988, 7.639, 19.863], [8.225, 4.177, 21.973], [8.151, 4.337, 19.86], [0.591, 5.94, 23.985], [1.527, 9.539, 19.604], [3.032, 9.439, 23.933], [4.133, 2.351, 20.194], [0.254, 0.691, 22.178], [2.973, 0.7, 21.982], [5.492, 5.755, 18.61], [3.117, 9.269, 16.102], [1.729, 4.183, 23.568], [8.274, 2.438, 23.94], [3.987, 0.537, 18.291], [0.265, 7.687, 22.168], [5.417, 5.723, 16.651], [8.238, 7.688, 21.968], [8.187, 0.562, 19.85], [0.304, 5.999, 18.516], [9.699, 0.571, 18.431], [0.59, 9.434, 23.984], [7.362, 7.111, 17.913], [5.834, 8.358, 13.328], [2.388, 7.02, 15.141], [5.652, 1.932, 14.827], [3.874, 8.341, 14.185], [1.672, 7.907, 16.461], [0.062, 3.021, 16.108], [4.977, 6.119, 14.035], [6.972, 0.9, 15.252], [9.84, 7.908, 18.585], [7.207, 7.928, 16.348], [1.541, 9.402, 11.989], [0.347, 6.503, 16.534], [1.449, 2.483, 20.031], [4.545, 1.741, 16.231], [1.323, 4.99, 15.177], [10.435, 9.852, 12.468], [6.564, 3.78, 18.756], [0.108, 9.51, 18.509], [7.354, 6.868, 14.963], [2.743, 9.767, 13.141], [8.371, 9.202, 16.0], [4.828, 4.857, 15.265], [6.069, 3.616, 14.898], [4.936, 1.377, 13.341]]}, "structure_after_r2SCAN": {"cell_angstrom": [10.5, 10.5, 29.0], "elements": "O Si O O O O Si O O O Si O O O Si O O Si O Si O Si O O O Si O Si Si O Si Si O O O O Si O O O O O Si O O O O O Si Si Si Si O O O O O O O O Si O O Si Si Si O O Si O Si O Hf O O O Hf Hf Hf O O O Hf Hf O O O Hf Hf O O Hf O O O O Hf O O Hf Hf Hf O O O O O O Hf O Hf O O O O O Hf O Hf Hf O Hf O Hf O O O O O O Hf O Hf O O O O O Hf Hf O O O O O Ge Gd Ge O O O O Ge Ge O O O Gd O O Ge O O O Ge O O", "tags": "10101111011001011011101010001011110111000010000100101010010000010110110022222221112212211212111112211222112221112121212121212121221122121211121111111111111111111111111", "positions_angstrom": [[9.734, 2.663, 13.324], [9.276, 6.598, 8.726], [1.616, 10.261, 10.536], [2.996, 5.014, 5.009], [8.662, 2.38, 10.811], [8.854, 7.744, 11.993], [1.774, 6.147, 11.761], [1.274, 1.522, 14.689], [1.563, 6.036, 6.74], [8.462, 6.176, 10.025], [-0.279, 1.963, 14.696], [9.256, 2.443, 7.294], [2.486, 1.594, 8.734], [7.894, 9.9, 13.302], [8.118, 1.306, 7.183], [8.326, 10.213, 10.718], [3.364, 5.748, 11.605], [5.619, 5.34, 8.28], [3.803, 1.014, 10.925], [2.88, 0.402, 9.766], [9.114, 4.79, 12.026], [3.418, 9.474, 7.263], [4.757, 3.424, 11.684], [8.483, 7.932, 8.208], [0.363, 9.439, 16.492], [4.455, 5.193, 5.712], [5.246, 6.572, 5.35], [1.819, 4.564, 6.076], [7.96, 10.389, 14.834], [4.248, 5.209, 7.37], [4.94, 1.812, 11.698], [1.308, 3.989, 9.979], [1.106, 5.462, 13.029], [1.041, 5.525, 10.435], [0.328, 7.123, 8.673], [6.904, 6.07, 12.223], [8.825, 9.392, 12.064], [2.921, 3.851, 9.895], [0.644, 3.569, 8.581], [4.739, 2.2, 7.426], [10.146, 8.079, 6.298], [4.772, 8.794, 6.687], [8.396, 6.201, 11.616], [6.522, 4.073, 7.761], [7.016, 1.912, 6.149], [3.622, 9.763, 8.866], [6.17, 6.789, 7.808], [6.33, 1.38, 11.044], [5.922, 2.996, 6.67], [5.887, 7.631, 6.435], [7.701, 1.172, 10.238], [8.675, 8.676, 6.782], [3.039, 4.127, 15.092], [8.685, 10.321, 6.831], [0.61, 3.106, 11.154], [0.257, 4.085, 5.973], [2.465, 3.141, 6.598], [1.72, 7.752, 11.781], [2.119, 8.528, 7.116], [7.323, 1.287, 8.597], [10.026, 3.853, 7.427], [3.101, 0.407, 6.53], [5.366, 3.873, 5.41], [6.185, 6.87, 13.414], [0.922, 7.451, 7.179], [9.629, 3.251, 11.804], [9.306, 0.716, 15.071], [9.201, 5.213, 7.827], [4.083, 4.579, 10.765], [5.243, 5.217, 9.828], [3.167, 1.871, 7.278], [7.318, 8.254, 5.944], [9.072, 2.477, 22.165], [7.717, 9.481, 23.625], [2.467, 5.977, 23.635], [7.717, 5.977, 23.627], [9.085, 5.976, 22.158], [6.416, 4.224, 23.264], [9.085, 9.478, 22.156], [8.937, 6.018, 20.007], [8.776, 9.489, 20.135], [6.045, 1.08, 18.474], [1.17, 7.727, 23.265], [6.422, 7.728, 23.256], [1.109, 5.998, 19.862], [7.659, 0.741, 21.675], [5.267, 2.479, 23.693], [-0.29, 2.701, 17.99], [7.689, 7.704, 19.535], [2.409, 4.22, 21.684], [8.978, 4.388, 18.08], [1.162, 0.729, 23.272], [6.421, 6.04, 19.856], [3.497, 9.543, 20.03], [6.434, 9.29, 19.269], [1.567, 7.332, 17.907], [4.821, 9.547, 18.106], [0.015, 2.477, 23.694], [4.938, 4.225, 21.88], [4.63, 2.459, 18.116], [2.18, 4.274, 19.564], [3.833, 5.978, 22.162], [-0.311, 4.225, 21.882], [5.277, 5.982, 23.685], [1.237, 1.351, 17.582], [8.522, 2.471, 19.896], [2.421, 7.729, 21.681], [4.937, 0.731, 21.88], [3.82, 2.479, 22.172], [0.972, 4.327, 17.887], [2.12, 0.817, 19.559], [3.608, 5.903, 20.051], [5.278, 9.476, 23.686], [5.414, 8.854, 16.282], [4.948, 7.729, 21.868], [3.607, 4.231, 18.11], [6.416, 0.73, 23.264], [4.183, 7.69, 18.442], [3.832, 9.479, 22.164], [2.346, 0.675, 16.084], [2.458, 2.48, 23.653], [2.504, 7.684, 19.596], [7.66, 4.218, 21.676], [7.66, 4.383, 19.575], [0.026, 5.981, 23.689], [1.0, 9.614, 19.3], [2.466, 9.48, 23.636], [3.61, 2.418, 19.949], [-0.311, 0.732, 21.881], [2.408, 0.741, 21.686], [5.016, 5.789, 18.386], [2.838, 9.276, 16.27], [1.164, 4.224, 23.271], [7.709, 2.479, 23.644], [3.502, 0.632, 18.073], [-0.301, 7.728, 21.872], [4.982, 5.874, 16.43], [7.672, 7.73, 21.671], [7.671, 0.584, 19.549], [-0.184, 6.034, 18.254], [9.21, 0.6, 18.157], [0.025, 9.475, 23.688], [6.971, 7.036, 17.685], [5.651, 8.343, 13.184], [2.177, 7.013, 15.053], [5.444, 1.938, 14.772], [3.826, 8.359, 14.358], [1.286, 7.9, 16.248], [-0.382, 3.033, 15.944], [4.788, 6.077, 13.818], [6.737, 0.887, 15.241], [9.38, 7.965, 18.326], [6.89, 7.853, 16.126], [1.479, 9.458, 12.088], [-0.05, 6.542, 16.274], [0.947, 2.537, 19.746], [4.215, 1.7, 16.061], [1.048, 4.939, 15.037], [10.323, 9.827, 12.493], [6.08, 3.847, 18.486], [-0.357, 9.558, 18.118], [7.152, 6.802, 14.759], [2.532, 9.806, 13.414], [8.037, 9.175, 15.924], [4.572, 4.865, 15.078], [5.858, 3.62, 14.937], [4.848, 1.36, 13.264]]}, "run_times": ["melt and quench of 2 cells with the learned potential PET-MAD, 64 runs (167 atoms): 2,115 to 6,260 s each on 4 vCPUs (AMD EPYC, Intel Xeon).", "r²SCAN relaxation in VASP, 127 runs (167 atoms): 898 to 16,058 s each on 16 vCPUs (AMD EPYC, Intel Xeon).", "HSE06 single point in VASP, 4 runs (167 atoms): 1,691 to 2,529 s each on 16 vCPUs (AMD EPYC).", "r²SCAN relaxation in VASP, with no result as it passed its time limit: 24,004 s on 16 vCPUs (AMD EPYC)."]}